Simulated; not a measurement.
{"formula": "CrRh2Te4", "space_group": "C2/m", "property": "surface energy and work function", "of": {"face": "(1 0 0)", "termination": "half a plane of Cr, with 2 Te at 1.54 Å beneath it as cut"}, "method": {"name": "r²SCAN on a slab", "program": "dft", "known_error": "In our r²SCAN tests on four faces of Fe and Ni, work functions were 0.25 to 1.0 eV too low, and Fe's mean surface energy matched measurement; other magnets' are untested."}, "notes": ["The slab was started in the crystal's magnetic order, and no other was tried at the face.", "The surface stress is rough: in our test on one face of a metal, it went from 0.8 to 1.9 N/m with the mesh and the thickness.", "The moments are sizes, for each element's outermost atoms, however deep those lie. Each is within a sphere whose radius is about 0.4 of its atom's shortest bond, so a change in that bond at the face changes the value by that alone.", "The cut leaves half of one plane on each side, and a face that ends in a whole plane can have very different values.", "The cut breaks 10.6 Cr–Te (2.79 to 2.83 Å) and 3.5 Cr–Rh (2.91 Å) bonds per nm², for the two new faces together.", "The slab is bare and stoichiometric. A learned potential (PET-OMat) chose its cut and starting positions, from which r²SCAN relaxed it. A reconstruction may have been missed, and no other thickness was tried.", "The values leave out spin–orbit coupling.", "The remaining notes are on the crystal's structure and ground state.", "A non-collinear magnetic order, of which none was calculated, may be lower.", "r²SCAN can give a metal moments that are too large, or that the real one lacks, and can choose the wrong order."], "values": {"surface_energy_J_per_m2": 0.5, "work_function_eV": 4.05, "tensile_surface_stress_averaged_over_directions_N_per_m": 0.6, "outer_atoms_move_out_from_slab_middle_A": {"Cr": -0.22}, "moment_within_spheres_of_topmost_atoms_μB": {"Cr": 3.91}, "their_moment_within_spheres_in_the_crystal_μB": {"Cr": 3.55}}, "structure": {"cell": {"a": 13.431, "b": 4.037, "c": 7.032, "beta": 120.96}, "sites": [["Cr", "2a", 0, 0, 0], ["Rh", "4i", 0.2529, 0, 0.2632], ["Te", "4i", 0.1334, 0, 0.4688], ["Te", "4i", 0.3666, 0, 0.0343]], "relaxed_in": "r²SCAN", "starting_structure": "a calculated one from the Materials Project", "slab": {"atoms": 56, "thickness_A": 11.5, "surface_cell": {"a": 8.07, "b": 14.06, "gamma": 90.0}}}, "ground_state": {"method": "r²SCAN", "program": "dft", "energy_above_hull_meV_per_atom": 12, "magnetic_order": "antiferromagnetic"}, "notes_on_the_results": {"notes": ["Another cut of this face gives 0.55 J/m², as the mean of its two sides."]}, "run_times": {"this_property": ["The learned potential PET-OMat, first guess at the structure, which DFT may not use (14 atoms): 7 s on 4 vCPUs (Intel Xeon).", "The learned potential PET-OMat, screening and relaxations of candidate slabs, 3 runs (at most 96 atoms): from 36 s (1 face) to 4.2 min (16 faces) on 16 vCPUs, summing to 5.5 min.", "r²SCAN relaxation in a fixed cell, 5 runs (spin-polarised, cell with vacuum): from 48 s (28 atoms, 27 k-points, 5 steps) to 2.6 min (14 atoms, 81 k-points, 5 steps) on 16 vCPUs, summing to 7.6 min.", "r²SCAN single point, 9 runs (spin-polarised): from 60 s (28 atoms, 70 k-points, cell with vacuum) to 2.6 min (28 atoms, 336 k-points) on 16 vCPUs (AMD EPYC), summing to 17 min.", "Together these used 7.9 vCPU-hours.", "These runs were for 5 cuts of its faces together."]}}